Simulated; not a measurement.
{"formula": "As2Se3", "space_group": "P2_1/c", "property": "a dopant's or impurity's charge states, levels and formation energy", "of": {"defect": "Cl on Se's site", "site": ["Se", "4e", 0.1281, 0.6193, 0.5974]}, "series": ["Guests on Se's site in As2Se3 (P2_1/c)", "Cl on Se's site in different crystals"], "results": {"r²SCAN+rVV10": {"method": {"name": "r²SCAN+rVV10 supercell at one k-point, searched from several starting structures in PBEsol, corrected for its size, and set against HSE06's band edges, with the energies of the states that are stable or nearly so from a larger supercell of 120 atoms at four k-points", "program": "VASP 6.6.1 for the supercells and the alignment of the band edges, and our DFT code for the host's permittivities, gap in HSE06 and competing phases, with our own scripts for the search, the relaxations and the size correction", "known_error": "As it's run here, 16 levels of single donors were 0.12 eV from measured ones on average, or 39% of their mean depth. It gave no value for 4 more, which may be the harder ones. The tests of the method as it's run here weren't blind: the calculation, and our rules for which values count, were refined after results on those cases had been seen, though nothing was fitted to them. With earlier builds and no larger supercell, a blind test missed our pass mark on 20 donors, whose depths were 0.15 eV from measured ones on average (75% of the mean depth). Formation energies were checked only for 8 interstitial 3d metals in Si, and were 0.43 eV (16%) from measured ones on average, and mostly too low.", "formation_energies": "They are VASP's, all lowered by 0.01 eV, which is our DFT code's difference from it on single points at a charge of 0, each with its own elements. That is because VASP's PAW files here are lighter."}, "values": {"host_band_gap_in_HSE06_eV": 2.0, "stable_charges": [1, 0, -1], "transition_levels": [{"charges": "+1/0", "above_valence_band_eV": 0.99, "below_conduction_band_eV": 1.0}, {"charges": "0/-1", "above_valence_band_eV": 1.51, "below_conduction_band_eV": 0.49}], "formation_energy_with_fermi_level_at_valence_band_top_eV": {"+1": -0.04, "0": 0.95, "-1": 2.46}, "formation_energy_with_fermi_level_in_mid_gap_eV": 0.95, "growth_for_these_energies": {"favours_the_defect": "most", "chemical_potentials_from_elements_at_0_K_eV": {"Cl": -1.2, "Se": -0.23}, "in_equilibrium_with": ["elemental As", "Cl₂ gas at 1000 K and 1 bar"]}, "unpaired_electrons": {"+1": 0, "0": 1, "-1": 0}}, "bader_charges": {"method": "Bader's partition of r²SCAN+rVV10's density in our DFT code, on VASP's structures and spins, in units of e. They are usually much smaller than formal charges.", "by_the_cell's_charge": {"+1": {"guest": -0.48, "atom_that_it_replaces": -0.33, "nearest_neighbours": [{"element": "As", "count": 1, "mean_charge": 0.78, "in_the_perfect_crystal": 0.53}]}, "0": {"guest": -0.5, "atom_that_it_replaces": -0.33, "nearest_neighbours": [{"element": "As", "count": 1, "mean_charge": 0.79, "in_the_perfect_crystal": 0.55}]}, "−1": {"guest": -0.5, "atom_that_it_replaces": -0.33, "nearest_neighbours": [{"element": "As", "count": 1, "mean_charge": 0.78, "in_the_perfect_crystal": 0.55}]}}}, "second_code": {"method": "Our DFT code repeated the stable states in r²SCAN+rVV10 as single points on VASP's structures and spins, with its own PAW files and its own energies of the elements. It then searched each for a lower electronic state, with the spin free and the atoms held. The structures, the band edges, any change in a larger supercell and any hydrogen-like estimate are taken from the first calculation, so those aren't checked.", "levels_above_valence_band": {"(+1/0)": {"VASP_eV": 0.99, "dft_eV": 0.99, "difference_as_percent_of_the_gap": 0.1}, "(0/−1)": {"VASP_eV": 1.51, "dft_eV": 1.53, "difference_as_percent_of_the_gap": 1.0}}, "formation_energy_from_the_elements_in_mid_gap": {"VASP_eV": -0.01, "dft_eV": -0.02}, "search_by_charge": {"+1": "It found no state more than 0.05 eV lower.", "0": "It found no state more than 0.05 eV lower.", "−1": "It found no state more than 0.05 eV lower."}}, "g0w0": {"method": "Our DFT code ran G₀W₀ from r²SCAN, without spin–orbit coupling, on the host's own cell, with a k-mesh of 4×2×2, and on the defect's closed shells, with the supercell's 60 sites and one k-point. A closed shell's quasiparticle gives the level with the atoms held, and our own code corrects that for the cell's size, taking its charge as a point. VASP's energy of the relaxation that follows is added where an electron leaves, and subtracted where one arrives. A level that takes several electrons at once is the mean of its steps. These levels weren't converged in the cell's size or checked against measurements, and a d or f level can depend strongly on the functional from which G₀W₀ starts.", "host's_gap_eV": 2.13, "levels": {"(0/−1)": {"r²SCAN+rVV10's_level_as_percent_of_HSE06's_gap": 76, "G₀W₀'s_level_above_its_valence_band_eV": 1.67, "as_percent_of_its_gap": 78, "steps": [{"from_charge": -1, "to_charge": 0, "G₀W₀'s_level_with_the_atoms_held_eV": 1.37, "r²SCAN+rVV10's_relaxation_energy_eV": 0.28, "change_in_a_larger_supercell_eV": 0.02}]}}}}, "HSE06": {"method": {"name": "HSE06 supercell at one k-point, with the atoms relaxed from where r²SCAN+rVV10 left them after a search in PBEsol, and corrected for its size, with r²SCAN+rVV10's changes of energy in a larger supercell of 120 atoms at four k-points", "program": "Our DFT code, after the semilocal runs in VASP 6.6.1, with our own scripts for the search, the relaxations and the size correction", "known_error": "As it's run here, 19 levels of single donors were 0.10 eV from measured ones on average, or 32% of their mean depth. It gave no value for 1 more, which may be the harder ones. The tests of the method as it's run here weren't blind: the calculation, and our rules for which values count, were refined after results on those cases had been seen, though nothing was fitted to them. With an earlier build of VASP, no larger supercell and the atoms held, a blind test missed our pass mark on 20 donors, whose depths were 0.13 eV from measured ones on average (59% of the mean depth)."}, "values": {"host_band_gap_eV": 2.04, "stable_charges": [1, 0, -1], "transition_levels": [{"charges": "+1/0", "above_valence_band_eV": 1.07, "below_conduction_band_eV": 0.96}, {"charges": "0/-1", "above_valence_band_eV": 1.65, "below_conduction_band_eV": 0.38}], "capture_of_a_carrier": {"check_of_the_relaxation_energy": {"method": "r²SCAN+rVV10 in VASP, on its own structures, corrected for each cell's size", "in_120_atoms_with_four_k_points_eV": 0.43}, "charge_before": 0, "captures": "hole", "zero_phonon_line_eV": 1.07, "relaxation_energy_eV": 0.53, "mean_phonon_energy_meV": 12, "huang_rhys_factor": 43.1, "classical_barrier_to_nonradiative_capture_eV": 0.14, "emission_peak_if_radiative_eV": 0.54, "emission_width_at_300_K_eV": 0.39}}}, "DD-RSH-CAM": {"method": {"name": "DD-RSH-CAM supercell at one k-point, with the atoms relaxed from where r²SCAN+rVV10 left them after a search in PBEsol, and corrected for its size, with r²SCAN+rVV10's changes of energy in a larger supercell of 120 atoms at four k-points", "program": "Our DFT code, after the semilocal runs in VASP 6.6.1, with our own scripts for the search, the relaxations and the size correction", "known_error": "As it's run here, 20 levels of single donors were 0.15 eV from measured ones on average, or 50% of their mean depth, and mostly too deep. The tests of the method as it's run here weren't blind: the calculation, and our rules for which values count, were refined after results on those cases had been seen, though nothing was fitted to them. With an earlier build of VASP, no larger supercell and the atoms held, a blind test missed our pass mark on 17 donors, whose depths were 0.19 eV from measured ones on average (79% of the mean depth)."}, "values": {"host_band_gap_eV": 2.16, "stable_charges": [1, 0, -1], "transition_levels": [{"charges": "+1/0", "above_valence_band_eV": 1.14, "below_conduction_band_eV": 1.01}, {"charges": "0/-1", "above_valence_band_eV": 1.71, "below_conduction_band_eV": 0.45}], "capture_of_a_carrier": {"check_of_the_relaxation_energy": {"method": "r²SCAN+rVV10 in VASP, on its own structures, corrected for each cell's size", "in_120_atoms_with_four_k_points_eV": 0.43}, "charge_before": 0, "captures": "hole", "zero_phonon_line_eV": 1.14, "relaxation_energy_eV": 0.54, "mean_phonon_energy_meV": 12, "huang_rhys_factor": 43.5, "classical_barrier_to_nonradiative_capture_eV": 0.17, "emission_peak_if_radiative_eV": 0.61, "emission_width_at_300_K_eV": 0.4}}}}, "formation_energy_from_the_elements_in_mid_gap": {"about": "The guest comes from its element at 0 K, and any atom that it replaces returns to its own, so no compound limits their chemical potentials. The Fermi level is in the middle of HSE06's gap, and each method has its own lowest charge there. The elements have r²SCAN's structures and magnetic orders in each method, but for weak moments and moves worth under 0.05 eV, and any change that r²SCAN found in a larger supercell is added in each. Unless it's noted otherwise, the r²SCAN and rev-vdW-DF2 values are VASP's, shifted by our DFT code's difference from it on single points in r²SCAN. The HSE06 value comes from the same code and supercells as its levels, with no dispersion forces. The rev-vdW-DF2 value comes from single points in VASP on r²SCAN's structures and spins, at each charge within 0.5 eV of the lowest in r²SCAN. HSE06's and rev-vdW-DF2's formation energies haven't been checked against measurements. The charge in mid-gap is 0 in r²SCAN+rVV10, +1 in HSE06, +1 in rev-vdW-DF2.", "r²SCAN+rVV10": {"program": "VASP, shifted towards our DFT code", "charge": 0, "energy_eV": -0.02}, "HSE06": {"program": "our DFT code", "charge": 1, "energy_eV": 0.19, "by_charge_with_fermi_level_at_valence_band_top_eV": {"+1": -0.82, "0": 0.25, "−1": 1.9}}, "rev-vdW-DF2": {"program": "VASP, shifted towards our DFT code", "charge": 1, "energy_eV": -0.21}, "agreement": {"on_the_sign": "they disagree", "spread_eV": 0.4, "spread_as_percent_of_the_mean_size": 286}}, "explaining_quantities": {"about": "These are for the first supercell, and the charges that came out stable, except those whose energy is only an estimate. Each functional relaxes from the last one's structure, and stops once it's predicted to gain under 8 meV more (16 in r²SCAN, after its first step), so distances may be a few hundredths of an Å off its own minimum, or still the last one's. One k-point can split bonds that should be equal, by as much as 6% for a soft centre in a narrow gap, and so a splitting of that size doesn't show a real distortion. A guest's move off its site may be false too. Orbitals are Kohn–Sham ones at the supercell's one k-point, which misses the band edges, and count from that functional's own valence-band top with no correction for the cell's charge, so they aren't transition levels. The nearest atoms needn't all be bonded.", "host_band_edges_on_r²SCAN+rVV10's_structure_with_the_mean_potentials_aligned": {"r²SCAN+rVV10": {"valence_band_top_eV": 0.0, "conduction_band_bottom_eV": 1.48}, "HSE06": {"valence_band_top_eV": -0.25, "conduction_band_bottom_eV": 1.75}}, "host_static_permittivity_in_r²SCAN_principal_values": [7.4, 12.0, 14.9], "r²SCAN+rVV10": {"moments_and_shares": "within VASP's atomic spheres", "nearest_atoms_of_the_replaced_atom_Å": {"As": [2.4, 2.42]}, "by_charge": {"+1": {"nearest_atoms_Å": {"As": [2.25, 3.11]}, "guest_off_its_site_Å": 0.18, "largest_move_of_a_host_atom_Å": 0.71, "the_cell's_moment_μB": 0, "highest_filled_orbital": {"eV": -0.13, "percent_on_the_guest": 0}, "lowest_empty_orbital": {"eV": 1.39, "percent_on_the_guest": 2}}, "0": {"nearest_atoms_Å": {"As": [2.25, 3.18]}, "guest_off_its_site_Å": 0.31, "largest_move_of_a_host_atom_Å": 0.55, "the_cell's_moment_μB": 1, "moment_on_the_guest_μB": 0.03, "highest_filled_orbital": {"eV": 0.57, "percent_on_the_guest": 5}, "lowest_empty_orbital": {"eV": 1.32, "percent_on_the_guest": 3}}, "-1": {"nearest_atoms_Å": {"As": [2.24, 3.2]}, "guest_off_its_site_Å": 0.35, "largest_move_of_a_host_atom_Å": 0.53, "the_cell's_moment_μB": 0, "highest_filled_orbital": {"eV": 0.87, "percent_on_the_guest": 3}, "lowest_empty_orbital": {"eV": 1.56, "percent_on_the_guest": 0}}}}, "HSE06": {"moments_and_shares": "Hirshfeld's and Voronoi's, in our DFT code", "nearest_atoms_of_the_replaced_atom_Å": {"As": [2.38, 2.41]}, "by_charge": {"+1": {"nearest_atoms_Å": {"As": [2.23, 3.14]}, "guest_off_its_site_Å": 0.17, "largest_move_of_a_host_atom_Å": 0.74, "the_cell's_moment_μB": 0, "highest_filled_orbital": {"eV": -0.14, "percent_on_the_guest": 0}, "lowest_empty_orbital": {"eV": 1.91, "percent_on_the_guest": 2}}, "0": {"nearest_atoms_Å": {"As": [2.23, 3.17]}, "guest_off_its_site_Å": 0.34, "largest_move_of_a_host_atom_Å": 0.53, "the_cell's_moment_μB": 1, "moment_on_the_guest_μB": 0.05, "highest_filled_orbital": {"eV": 0.6, "percent_on_the_guest": 5}, "lowest_empty_orbital": {"eV": 1.86, "percent_on_the_guest": 3}}, "-1": {"nearest_atoms_Å": {"As": [2.21, 3.25]}, "guest_off_its_site_Å": 0.39, "largest_move_of_a_host_atom_Å": 0.56, "the_cell's_moment_μB": 0, "highest_filled_orbital": {"eV": 1.1, "percent_on_the_guest": 3}, "lowest_empty_orbital": {"eV": 2.15, "percent_on_the_guest": 0}}}}, "DD-RSH-CAM": {"moments_and_shares": "Hirshfeld's and Voronoi's, in our DFT code", "nearest_atoms_of_the_replaced_atom_Å": {"As": [2.38, 2.41]}, "by_charge": {"+1": {"nearest_atoms_Å": {"As": [2.22, 3.14]}, "guest_off_its_site_Å": 0.17, "largest_move_of_a_host_atom_Å": 0.74, "the_cell's_moment_μB": 0, "highest_filled_orbital": {"eV": -0.14, "percent_on_the_guest": 0}, "lowest_empty_orbital": {"eV": 2.05, "percent_on_the_guest": 2}}, "0": {"nearest_atoms_Å": {"As": [2.22, 3.17]}, "guest_off_its_site_Å": 0.37, "largest_move_of_a_host_atom_Å": 0.51, "the_cell's_moment_μB": 1, "moment_on_the_guest_μB": 0.05, "highest_filled_orbital": {"eV": 0.58, "percent_on_the_guest": 4}, "lowest_empty_orbital": {"eV": 1.97, "percent_on_the_guest": 3}}, "-1": {"nearest_atoms_Å": {"As": [2.21, 3.25]}, "guest_off_its_site_Å": 0.4, "largest_move_of_a_host_atom_Å": 0.56, "the_cell's_moment_μB": 0, "highest_filled_orbital": {"eV": 1.09, "percent_on_the_guest": 3}, "lowest_empty_orbital": {"eV": 2.28, "percent_on_the_guest": 0}}}}}, "structure": {"host": {"relaxed_in": "r²SCAN+rVV10", "relaxed_by": "our DFT code", "cell": {"a": 4.322, "b": 9.996, "c": 12.807, "beta": 109.2}, "sites": [["As", "4e", 0.108, 0.1757, 0.4892], ["As", "4e", 0.3747, 0.1973, 0.7645], ["Se", "4e", 0.1281, 0.6193, 0.5974], ["Se", "4e", 0.3178, 0.0911, 0.3468], ["Se", "4e", 0.4401, 0.702, 0.3782]], "starting_structure": "a measured one from the Crystallography Open Database"}, "defect_in_r²SCAN+rVV10": {"supercell_vectors_Å": [[0.0, 9.996, 0.0], [0.104, 0.0, 12.094], [12.967, 0.0, 0.006]], "the_16_nearest_atoms_from_the_guest_by_charge_Å": {"+1": [["As", -0.72, 1.84, -1.08], ["As", 2.23, 0.8, 2.02], ["As", -2.84, 0.55, 1.66], ["Se", -0.22, -2.54, -2.33], ["Se", -2.15, 0.66, -2.66], ["Se", -2.19, 2.66, 0.66], ["Se", 2.32, 0.7, -2.58], ["Se", 2.31, 2.77, 0.69], ["Se", -0.13, -2.26, 3.02], ["Se", 0.44, 1.6, 3.43], ["Se", 1.85, -3.33, 0.3], ["Se", -2.47, -3.36, 0.29], ["As", 3.8, 1.89, -1.05], ["Se", 4.45, -0.18, -0.01], ["Se", -4.48, -0.17, 0.02], ["As", -0.71, 1.66, -4.38]], "0": [["As", 1.46, 0.85, 1.49], ["As", -1.09, 2.59, -1.49], ["Se", -0.4, -2.15, -2.57], ["As", -2.97, 0.85, 1.39], ["Se", -0.36, -2.0, 2.77], ["Se", 1.87, 2.96, 0.41], ["Se", 1.67, -3.14, 0.06], ["Se", 2.0, 0.96, -2.88], ["Se", -0.03, 1.87, 3.13], ["Se", -2.31, 1.0, -2.87], ["Se", -2.43, 3.03, 0.42], ["Se", -2.68, -3.06, 0.07], ["Se", 4.09, 0.11, -0.25], ["As", 3.42, 2.16, -1.29], ["As", 0.24, -4.12, 1.77], ["As", 0.2, -4.24, -1.55]], "-1": [["As", 1.45, 0.9, 1.44], ["As", -1.06, 2.63, -1.49], ["As", -2.93, 0.9, 1.37], ["Se", -0.3, -1.97, 2.73], ["Se", -0.37, -2.08, -2.65], ["Se", 1.83, 3.02, 0.33], ["Se", 1.7, -3.15, 0.0], ["Se", -0.02, 1.93, 3.09], ["Se", 2.02, 1.0, -2.94], ["Se", -2.35, 1.06, -2.93], ["Se", -2.46, 3.11, 0.34], ["Se", -2.63, -3.02, 0.05], ["Se", 4.1, 0.17, -0.3], ["As", 3.41, 2.22, -1.34], ["As", 0.29, -4.09, 1.71], ["Se", -4.49, 0.16, -0.3]]}}}, "notes": {"on all the methods": ["Charges from +1 to −1 were calculated, in a supercell of 60 atoms whose images lie 10.0 Å apart. There, at one mean-value k-point, away from Γ, VASP relaxed 62 defect structures with PBEsol, and then, with r²SCAN+rVV10, the best at each charge that the defect held. A relaxation stops, often at its first step in the second functional, once it is predicted to gain under 4 meV more in the first or 8 meV in the second (16 after its first step), and that gain is counted. One that runs out of steps may have up to 50 meV left. The size correction (after Kumagai and Oba) uses a static permittivity of 7.4 to 14.9 by axis. Of the structures in PBEsol, 28 began from random distortions on the reported site, at charges of +1, 0 and −1. Where PBEsol left other forms near the best there, the lowest few were relaxed in r²SCAN+rVV10 too. That stage found no clearly lower state that is counted. Since the first supercell's size can decide between close structures, one more of them, at a charge of −1, was relaxed in r²SCAN+rVV10 in a larger one too. No clearly lower state came of that. Each of three sites of Se had its own search through the charges. The numbers here are for the site Se1, on which the defect costs least in r²SCAN+rVV10, to within 0.05 eV, at a charge of 0.", "The levels on the other sites are only for information, and are from r²SCAN+rVV10's energies in the first supercell, counted from HSE06's valence-band top. On Se3 it costs as much in mid-gap, and has (+1/0) at 1.17 eV; (0/−1) at 1.41 eV. On Se2 it costs 0.07 eV more in mid-gap, and has (+1/−1) at 1.13 eV.", "Only the nearest neighbours are listed, so longer bonds may be left out.", "An element's sites are numbered in the order in which the structure lists them.", "Every value leaves out spin–orbit coupling, which in r²SCAN+rVV10 hardly changes the host's gap.", "The host was relaxed with its symmetry kept. On a coarser k-mesh that both codes took, VASP's gap with the supercell's PAW files differs from our DFT code's in HSE06 by −0.006 eV (−0.3%), and in DD-RSH-CAM by +0.011 eV (+0.5%).", "DD-RSH-CAM's share of exact exchange comes from the electronic permittivity in r²SCAN, and wasn't made self-consistent. Fitted to the screening in the random-phase approximation on r²SCAN's bands, its inverse range is 1.20 Å⁻¹.", "The search can still miss a lower structure. In 91 settled defects of a random sample, twelve further random starting structures at each charge that they held lowered the least energy at some Fermi level by over 0.1 eV in 11, in r²SCAN's first supercell. The median of those falls was 0.4 eV (17% of the gap), and the largest 1.9 eV. Counting unstable charges too, 27 of 424 states fell by over 0.1 eV. This record's values include no such further random structures.", "To scale any error here, 0.1 eV is 5% of this crystal's gap in HSE06. The tests and other runs of ours that the methods' notes cite mostly used earlier builds of the programs."], "on r²SCAN+rVV10": ["Aligned by the mean electrostatic potential, HSE06's valence-band top lies 0.25 eV below r²SCAN+rVV10's, and its conduction-band bottom 0.26 eV above r²SCAN+rVV10's, whose gap is 1.48 eV with the supercell's settings. Unless it is said below, a deep level stays put while those edges move, so its depth changes by that edge's shift.", "With r²SCAN+rVV10, VASP also relaxed the states that are stable or nearly so in a larger supercell, of 120 atoms whose images lie 15.7 Å apart, and corrected them likewise. That changed their energies by +0.02 eV at +1, +0.02 eV at 0 and +0.04 eV at −1. In that cell they and the perfect crystal were last relaxed with four k-points in place of one, which by itself changed their energies by up to 0.02 eV. The results include those changes, while the structures and the relaxation that follows a capture are the first cell's. Any other charge takes the change of the nearest one that was repeated. Counting from the valence-band top, the first cell alone gave (+1/0) at 0.99 eV; (0/−1) at 1.49 eV.", "At a charge of +1, it has 1 As at 2.25 Å, where Se had 2 As at 2.39 to 2.42 Å (of which 1 As is now 3.11 Å away), and one As atom has moved 0.7 Å away from the defect's site. At a charge of 0, with one unpaired electron and 57% of the atoms' spin on one As, it has 1 As at 2.25 Å, where Se had 2 As at 2.39 to 2.42 Å (of which 1 As is now 3.18 Å away), and lies 0.3 Å off the site. At a charge of −1, it has 1 As at 2.24 Å, where Se had 2 As at 2.39 to 2.42 Å (of which 1 As is now 3.20 Å away), and lies 0.4 Å off the site.", "At a charge of +1 the defect can capture an electron from the conduction-band bottom, which frees 1.00 eV. Its luminescence isn't settled, since with the atoms held the charge of 0 didn't stay on the defect, so these numbers are only for information. The atoms then move, by 9.9 amu^½ Å in mass-weighted distance, and give 0.59 eV to phonons, so the emission peaks at 0.42 eV. Of that relaxation, 0.02 eV is the correction for the cell's size, mostly for the ions' polarisation beyond it. The motion and its forces are only those within the cell. Any error in HSE06's gap passes into these energies. So this capture's relaxation probably includes a step from one well to another, which one pair of parabolas doesn't describe, and no phonon energy, Huang–Rhys factor, barrier or width is given.", "Cl₂ is taken as no richer than at 1000 K and 1 bar, and all else is at 0 K. With the Fermi level less than 0.04 eV above the valence-band top its energy is below zero, so it would form until it had pushed the Fermi level back.", "The chemical potentials rest on energies at 0 K in r²SCAN+rVV10, by our DFT code, of the elements, the host and any competing phases, each relaxed within its symmetry and searched for lower magnetic states in small cells. Those phases were picked from lists of known and predicted crystals by earlier calculations and learned potentials' estimates, so one may have been missed. Unmeasured cells that seem to be only the host with a little of the guest weren't counted."], "on HSE06": ["Our DFT code then relaxed the perfect cell and three of the defect's structures in HSE06, on the same lattice but without dispersion forces. The perfect cell's atoms moved by up to 0.03 Å, which gained 0.11 eV, and the defect's structures were given the same moves beforehand. The valence-band top and the gap of 2.04 eV are HSE06's by our DFT code for the crystal's own cell, whose atoms were relaxed likewise, but on a k-mesh and with its symmetry kept. That widened the gap by 0.04 eV.", "At each structure's end our DFT code searched for a lower electronic state, with the net spin free. The atoms were held in that search, so it can miss a state that is lower only once they have moved. For the states that count it found none more than 0.03 eV lower.", "With r²SCAN+rVV10, VASP also relaxed the states that are stable or nearly so in a larger supercell, of 120 atoms whose images lie 15.7 Å apart, and corrected them likewise. That changed their energies by +0.02 eV at +1, +0.02 eV at 0 and +0.04 eV at −1. In that cell they and the perfect crystal were last relaxed with four k-points in place of one, which by itself changed their energies by up to 0.02 eV. HSE06 wasn't run in that cell, and its energies at those charges are given the same changes. Any other charge takes the change of the nearest one that was repeated.", "As the Fermi level rises through the gap, the defect's charge goes from +1 to 0, then −1. (+1/0) lies 1.07 eV above the valence-band top and 0.96 eV below the conduction-band bottom. (0/−1) lies 1.65 eV above the valence-band top and 0.38 eV below the conduction-band bottom.", "Counting from the valence-band top, the study from r²SCAN+rVV10's energies, in HSE06's gap of 2.00 eV on r²SCAN's structure, has (+1/0) at 0.99 eV; (0/−1) at 1.51 eV.", "At a charge of +1, it has 1 As at 2.23 Å, where Se had 2 As at 2.38 to 2.41 Å (of which 1 As is now 3.14 Å away), and one As atom has moved 0.7 Å away from the defect's site. At a charge of 0, with one unpaired electron and 56% of the atoms' spin on one As, it has 1 As at 2.23 Å, where Se had 2 As at 2.38 to 2.41 Å (of which 1 As is now 3.17 Å away), and lies 0.3 Å off the site. At a charge of −1, it has 1 As at 2.21 Å, where Se had 2 As at 2.38 to 2.41 Å (of which 1 As is now 3.25 Å away), and lies 0.4 Å off the site.", "The defect's own relaxation in HSE06 gained 0.02 eV at +1, 0.02 eV at 0 and 0.03 eV at −1.", "At a charge of 0 the defect can capture a hole from the valence-band top, which frees 1.07 eV. The atoms then move, by 9.9 amu^½ Å in mass-weighted distance, and give 0.53 eV to phonons, so the emission peaks at 0.54 eV. Of that relaxation, 0.06 eV is the correction for the cell's size, mostly for the ions' polarisation beyond it. The motion and its forces are only those within the cell. By the forces that set off that motion, the phonons' mean energy is 12 meV, and so the Huang–Rhys factor is 43. That makes the band 0.19 eV wide at half its height in the cold, and 0.39 eV at 300 K. The two states' parabolas cross 0.14 eV up, which is the classical barrier to capture without light. Any error in HSE06's gap passes into these energies. Stiff modes rule the phonons' mean energy, so the Huang–Rhys factor is a lower bound. This hybrid's light, as it's calculated here, wasn't checked against measurement."], "on DD-RSH-CAM": ["Our DFT code then relaxed the perfect cell and three of the defect's structures in DD-RSH-CAM, on the same lattice but without dispersion forces. The perfect cell's atoms moved by up to 0.03 Å, which gained 0.12 eV, and the defect's structures were given the same moves beforehand. The valence-band top and the gap of 2.16 eV are DD-RSH-CAM's by our DFT code for the crystal's own cell, whose atoms were relaxed likewise, but on a k-mesh and with its symmetry kept. That widened the gap by 0.04 eV. DD-RSH-CAM's share of exact exchange falls from 100% at short range to 11% at long range, which is the inverse of the crystal's electronic permittivity, and is half way between at 0.4 Å.", "At each structure's end our DFT code searched for a lower electronic state, with the net spin free. The atoms were held in that search, so it can miss a state that is lower only once they have moved. For the states that count it found none more than 0.03 eV lower.", "With r²SCAN+rVV10, VASP also relaxed the states that are stable or nearly so in a larger supercell, of 120 atoms whose images lie 15.7 Å apart, and corrected them likewise. That changed their energies by +0.02 eV at +1, +0.02 eV at 0 and +0.04 eV at −1. In that cell they and the perfect crystal were last relaxed with four k-points in place of one, which by itself changed their energies by up to 0.02 eV. DD-RSH-CAM wasn't run in that cell, and its energies at those charges are given the same changes. Any other charge takes the change of the nearest one that was repeated.", "As the Fermi level rises through the gap, the defect's charge goes from +1 to 0, then −1. (+1/0) lies 1.14 eV above the valence-band top and 1.01 eV below the conduction-band bottom. (0/−1) lies 1.71 eV above the valence-band top and 0.45 eV below the conduction-band bottom.", "Counting from the valence-band top, the study from r²SCAN+rVV10's energies, in HSE06's gap of 2.0 eV, has (+1/0) at 0.99 eV; (0/−1) at 1.51 eV. That puts (+1/0) 1.00 eV and (0/−1) 0.48 eV below HSE06's conduction-band bottom.", "At a charge of +1, it has 1 As at 2.22 Å, where Se had 2 As at 2.38 to 2.41 Å (of which 1 As is now 3.14 Å away), and one As atom has moved 0.7 Å away from the defect's site. At a charge of 0, with one unpaired electron and 55% of the atoms' spin on one As, it has 1 As at 2.22 Å, where Se had 2 As at 2.38 to 2.41 Å (of which 1 As is now 3.17 Å away), and lies 0.4 Å off the site. At a charge of −1, it has 1 As at 2.21 Å, where Se had 2 As at 2.38 to 2.41 Å (of which 1 As is now 3.25 Å away), and lies 0.4 Å off the site.", "The defect's own relaxation in DD-RSH-CAM gained 0.02 eV at +1, 0.02 eV at 0 and 0.03 eV at −1.", "At a charge of 0 the defect can capture a hole from the valence-band top, which frees 1.14 eV. The atoms then move, by 9.8 amu^½ Å in mass-weighted distance, and give 0.54 eV to phonons, so the emission peaks at 0.61 eV. Of that relaxation, 0.06 eV is the correction for the cell's size, mostly for the ions' polarisation beyond it. The motion and its forces are only those within the cell. By the forces that set off that motion, the phonons' mean energy is 12 meV, and so the Huang–Rhys factor is 44. That makes the band 0.19 eV wide at half its height in the cold, and 0.40 eV at 300 K. The two states' parabolas cross 0.17 eV up, which is the classical barrier to capture without light. Any error in DD-RSH-CAM's gap passes into these energies. Stiff modes rule the phonons' mean energy, so the Huang–Rhys factor is a lower bound. This hybrid's light, as it's calculated here, wasn't checked against measurement."]}, "run_times": ["HSE06 single point, with a search for lower states, in our DFT code, 2 runs (60 atoms): 211 to 657 s each on 8 vCPUs (AMD EPYC).", "HSE06 relaxation, with a search for lower states, in our DFT code, 4 runs (60 atoms): 581 to 1,919 s each on 8 vCPUs (AMD EPYC, Intel Xeon).", "HSE06 band edges of the host in our DFT code, 2 runs (20 atoms): 71 to 85 s each on 16 vCPUs (AMD EPYC, Intel Xeon).", "HSE06 relaxation of the host's own cell in our DFT code (20 atoms): 133 s on 8 vCPUs (Intel Xeon).", "DD-RSH-CAM single point, with a search for lower states, in our DFT code, 2 runs (60 atoms): 719 to 816 s each on 8 vCPUs (Intel Xeon).", "DD-RSH-CAM relaxation, with a search for lower states, in our DFT code, 4 runs (60 atoms): 756 to 2,452 s each on 8 vCPUs (Intel Xeon).", "DD-RSH-CAM band edges of the host in our DFT code, 2 runs (20 atoms): 46 to 106 s each on 16 vCPUs (AMD EPYC, Intel Xeon).", "DD-RSH-CAM relaxation of the host's own cell in our DFT code (20 atoms): 84 s on 8 vCPUs (AMD EPYC).", "HSE06 single point of a reference in our DFT code, 2 runs (2 to 3 atoms): 5 to 19 s each on 8 vCPUs (AMD EPYC).", "r²SCAN+rVV10 single point, with a search for lower states, in our DFT code, 4 runs (60 atoms): 62 to 145 s each on 8 vCPUs (AMD EPYC, Intel Xeon).", "r²SCAN+rVV10 single point of a reference in our DFT code, 2 runs (2 to 3 atoms): 3 to 4 s each on 8 vCPUs (AMD EPYC).", "G₀W₀ of the host in our DFT code (20 atoms): 68 s on 16 vCPUs (Intel Xeon).", "G₀W₀ of a doped supercell in our DFT code (60 atoms): 108 s on 16 vCPUs (Intel Xeon)."]}